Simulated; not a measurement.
{"series": "Ions by the loss of NH2 from MoCpₙ(NH2)2, in the gas", "what_changes": "the number of Cp ligands, n", "about": "These values are gathered from the members' own records, and the series may have further members that aren't given here. A pair of members is compared in the methods that have both. The methods disagree on it if two put it in opposite orders, each by more than any stated margin, and it's otherwise too close to tell if one is within that margin. Signs are counted likewise. A percentage is null where the mean size is within the margin. Agreement between methods doesn't show that they're right.", "quantities": [{"quantity": "the threshold at 0 K of dissociative attachment, with the electron on what is lost, in eV", "methods_and_checks": ["A threshold is the least energy that an electron has to bring for the parts at rest, with no barrier or resonance calculated, and a negative one means that the step gives out energy. Single points in PySCF, in a triple-zeta basis with diffuse functions (quadruple zeta for CCSD(T)), on ωB97X-D3(BJ) structures, with a shared spin–orbit shift and, unless the value is vertical, zero-point energy. A member may never have been made. Each ion has the lowest form that any start reached. Other isomers weren't searched for, and may lie lower. Thresholds of attachment aren't checked against measurements."], "members": [{"member": "e⁻ + Mo(NH2)2 → Mo(NH2) + NH2⁻", "note": "Mo(NH2) keeps 1 imaginary mode, of up to 197i cm⁻¹, which pushing the atoms that way didn't remove.", "ωB97M-V": 2.93, "PBE0-D3(BJ)": 2.99, "r²SCAN-D4": 2.95, "B2GP-PLYP-D3(BJ)": 3.02, "CCSD(T)": 2.97}, {"member": "e⁻ + MoCp(NH2)2 → MoCp(NH2) + NH2⁻", "note": "The doublet of MoCp(NH2)2 lies too close to its quartet to be sure of its spin. ", "ωB97M-V": 2.51, "PBE0-D3(BJ)": 2.59, "r²SCAN-D4": 2.61, "B2GP-PLYP-D3(BJ)": 2.45, "CCSD(T)": 2.42}, {"member": "e⁻ + MoCp2(NH2)2 → MoCp2(NH2) + NH2⁻", "ωB97M-V": 1.31, "PBE0-D3(BJ)": 1.45, "r²SCAN-D4": 1.48, "B2GP-PLYP-D3(BJ)": 1.51}], "agreement": {"margin": 0.05, "all methods": {"on_each_member's_sign": {"agree": 3, "disagree": 0}, "on_each_pair's_order": {"agree": 3, "disagree": 0}}, "PBE0-D3(BJ) against ωB97M-V": {"on_each_member's_sign": {"agree": 3, "disagree": 0}, "on_each_pair's_order": {"agree": 3, "disagree": 0}, "mean_difference": 0.0933, "mean_absolute_difference_as_percent_of_the_mean_size": 4.1, "mean_absolute_difference_in_changes_between_members_as_percent_of_their_mean_size": 4.9}, "r²SCAN-D4 against ωB97M-V": {"on_each_member's_sign": {"agree": 3, "disagree": 0}, "on_each_pair's_order": {"agree": 3, "disagree": 0}, "mean_difference": 0.0967, "mean_absolute_difference_as_percent_of_the_mean_size": 4.3, "mean_absolute_difference_in_changes_between_members_as_percent_of_their_mean_size": 9.3}, "B2GP-PLYP-D3(BJ) against ωB97M-V": {"on_each_member's_sign": {"agree": 3, "disagree": 0}, "on_each_pair's_order": {"agree": 3, "disagree": 0}, "mean_difference": 0.0767, "mean_absolute_difference_as_percent_of_the_mean_size": 5.2, "mean_absolute_difference_in_changes_between_members_as_percent_of_their_mean_size": 16.0}, "CCSD(T) against ωB97M-V": {"on_each_member's_sign": {"agree": 2, "disagree": 0}, "on_each_pair's_order": {"agree": 1, "disagree": 0}, "mean_difference": -0.025, "mean_absolute_difference_as_percent_of_the_mean_size": 2.4, "mean_absolute_difference_in_changes_between_members_as_percent_of_their_mean_size": 31.0}}}, {"quantity": "the threshold at 0 K of dissociative ionisation, in eV", "methods_and_checks": ["A threshold is the least energy that an electron has to bring for the parts at rest, with no barrier or resonance calculated, and a negative one means that the step gives out energy. Single points in PySCF, in a triple-zeta basis with diffuse functions (quadruple zeta for CCSD(T)), on ωB97X-D3(BJ) structures, with a shared spin–orbit shift and, unless the value is vertical, zero-point energy. A member may never have been made. Each ion has the lowest form that any start reached. Other isomers weren't searched for, and may lie lower. The check that follows covers only the members that are marked as within it. On 16 measured thresholds of dissociative ionisation (of halomethanes, three hydrides and three carbonyls), ωB97M-V is off by a mean of 0.25 eV (2.1%), which passes the limit of 3% that was set beforehand, as do its trends."], "members": [{"member": "e⁻ + Mo(NH2)2 → Mo(NH2)⁺ + NH2 + 2 e⁻", "ωB97M-V": 10.34, "PBE0-D3(BJ)": 10.3, "r²SCAN-D4": 10.26, "B2GP-PLYP-D3(BJ)": 10.39, "CCSD(T)": 10.4}, {"member": "e⁻ + MoCp(NH2)2 → MoCp(NH2)⁺ + NH2 + 2 e⁻", "note": "The doublet of MoCp(NH2)2 lies too close to its quartet to be sure of its spin. ", "ωB97M-V": 9.19, "PBE0-D3(BJ)": 9.04, "r²SCAN-D4": 9.05, "B2GP-PLYP-D3(BJ)": 9.11, "CCSD(T)": 9.19}, {"member": "e⁻ + MoCp2(NH2)2 → MoCp2(NH2)⁺ + NH2 + 2 e⁻", "ωB97M-V": 7.17, "PBE0-D3(BJ)": 7.16, "r²SCAN-D4": 7.19, "B2GP-PLYP-D3(BJ)": 7.15}], "agreement": {"margin": 0.05, "all methods": {"on_each_member's_sign": {"agree": 3, "disagree": 0}, "on_each_pair's_order": {"agree": 3, "disagree": 0}}, "PBE0-D3(BJ) against ωB97M-V": {"on_each_member's_sign": {"agree": 3, "disagree": 0}, "on_each_pair's_order": {"agree": 3, "disagree": 0}, "mean_difference": -0.0667, "mean_absolute_difference_as_percent_of_the_mean_size": 0.7, "mean_absolute_difference_in_changes_between_members_as_percent_of_their_mean_size": 4.4}, "r²SCAN-D4 against ωB97M-V": {"on_each_member's_sign": {"agree": 3, "disagree": 0}, "on_each_pair's_order": {"agree": 3, "disagree": 0}, "mean_difference": -0.0667, "mean_absolute_difference_as_percent_of_the_mean_size": 0.9, "mean_absolute_difference_in_changes_between_members_as_percent_of_their_mean_size": 5.0}, "B2GP-PLYP-D3(BJ) against ωB97M-V": {"on_each_member's_sign": {"agree": 3, "disagree": 0}, "on_each_pair's_order": {"agree": 3, "disagree": 0}, "mean_difference": -0.0167, "mean_absolute_difference_as_percent_of_the_mean_size": 0.6, "mean_absolute_difference_in_changes_between_members_as_percent_of_their_mean_size": 4.1}, "CCSD(T) against ωB97M-V": {"on_each_member's_sign": {"agree": 2, "disagree": 0}, "on_each_pair's_order": {"agree": 1, "disagree": 0}, "mean_difference": 0.03, "mean_absolute_difference_as_percent_of_the_mean_size": 0.3, "mean_absolute_difference_in_changes_between_members_as_percent_of_their_mean_size": 5.2}}}, {"quantity": "the threshold at 0 K of dissociative attachment, with the electron on what remains, in eV", "methods_and_checks": ["A threshold is the least energy that an electron has to bring for the parts at rest, with no barrier or resonance calculated, and a negative one means that the step gives out energy. Single points in PySCF, in a triple-zeta basis with diffuse functions (quadruple zeta for CCSD(T)), on ωB97X-D3(BJ) structures, with a shared spin–orbit shift and, unless the value is vertical, zero-point energy. A member may never have been made. Each ion has the lowest form that any start reached. Other isomers weren't searched for, and may lie lower. Thresholds of attachment aren't checked against measurements."], "members": [{"member": "e⁻ + Mo(NH2)2 → Mo(NH2)⁻ + NH2", "ωB97M-V": 2.99, "PBE0-D3(BJ)": 3.13, "r²SCAN-D4": 3.08, "B2GP-PLYP-D3(BJ)": 3.15, "CCSD(T)": 3.0}, {"member": "e⁻ + MoCp(NH2)2 → MoCp(NH2)⁻ + NH2", "note": "The doublet of MoCp(NH2)2 lies too close to its quartet to be sure of its spin. Its own record has more doubts.", "ωB97M-V": 2.81, "PBE0-D3(BJ)": 2.87, "r²SCAN-D4": 2.8, "B2GP-PLYP-D3(BJ)": 2.98, "CCSD(T)": 2.61}, {"member": "e⁻ + MoCp2(NH2)2 → MoCp2(NH2)⁻ + NH2", "ωB97M-V": 1.45, "PBE0-D3(BJ)": 1.45, "r²SCAN-D4": 1.46, "B2GP-PLYP-D3(BJ)": 1.44}], "agreement": {"margin": 0.05, "all methods": {"on_each_member's_sign": {"agree": 3, "disagree": 0}, "on_each_pair's_order": {"agree": 3, "disagree": 0}}, "PBE0-D3(BJ) against ωB97M-V": {"on_each_member's_sign": {"agree": 3, "disagree": 0}, "on_each_pair's_order": {"agree": 3, "disagree": 0}, "mean_difference": 0.0667, "mean_absolute_difference_as_percent_of_the_mean_size": 2.8, "mean_absolute_difference_in_changes_between_members_as_percent_of_their_mean_size": 9.1}, "r²SCAN-D4 against ωB97M-V": {"on_each_member's_sign": {"agree": 3, "disagree": 0}, "on_each_pair's_order": {"agree": 3, "disagree": 0}, "mean_difference": 0.03, "mean_absolute_difference_as_percent_of_the_mean_size": 1.5, "mean_absolute_difference_in_changes_between_members_as_percent_of_their_mean_size": 6.5}, "B2GP-PLYP-D3(BJ) against ωB97M-V": {"on_each_member's_sign": {"agree": 3, "disagree": 0}, "on_each_pair's_order": {"agree": 3, "disagree": 0}, "mean_difference": 0.107, "mean_absolute_difference_as_percent_of_the_mean_size": 4.7, "mean_absolute_difference_in_changes_between_members_as_percent_of_their_mean_size": 11.7}, "CCSD(T) against ωB97M-V": {"on_each_member's_sign": {"agree": 2, "disagree": 0}, "on_each_pair's_order": {"agree": 1, "disagree": 0}, "mean_difference": -0.095, "mean_absolute_difference_as_percent_of_the_mean_size": 3.6, "mean_absolute_difference_in_changes_between_members_as_percent_of_their_mean_size": 116.7}}}]}